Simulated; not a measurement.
{"formula": "Ca2CrNb2O8", "space_group": "P-1", "property": "refractive index and optical absorption", "method": {"name": "r²SCAN+U by independent particles, moved to HSE06's gap, without excitons, local fields, phonons or spin–orbit coupling", "program": "dft", "known_error": "We have no test on magnets, and in our tests on 54 other crystals with direct gaps over 1.2 eV, it missed the refractive index measured below the gap by 3% on average."}, "notes": ["In a magnet one shift for all transitions is crude, and those within an ion's own shell, which colour many such crystals, are missing.", "The onsets share the error of HSE06's gap. In our tests on 44 magnetic insulators of 3d metals, HSE06 missed the measured gap, mostly an edge of absorption, by 0.7 eV on average, and was usually too wide.", "Coordinates of k are in the reciprocal axes of the conventional cell.", "The remaining notes are on the crystal's structure and ground state.", "In our tests on oxides, the gap in r²SCAN with a U missed measured ones by 0.5 eV on average, and was about as often too wide as too narrow.", "r²SCAN+U can choose the wrong magnetic order, or give one to a crystal that really has none."], "caution": "The crystal's structure or ground state is in some doubt; see the notes after the results.", "structure": {"cell": {"a": 5.374, "b": 6.507, "c": 9.759, "alpha": 105.47, "beta": 90.71, "gamma": 92.32}, "sites": [["Ca", "2i", 0.2471, 0.0404, 0.4158], ["Ca", "2i", 0.2539, 0.6166, 0.5833], ["Cr", "2i", 0.2623, 0.8464, 0.9928], ["Nb", "2i", 0.2428, 0.493, 0.2309], ["Nb", "2i", 0.2477, 0.2174, 0.7718], ["O", "2i", 0.0096, 0.3569, 0.6288], ["O", "2i", 0.0394, 0.2708, 0.1286], ["O", "2i", 0.0945, 0.735, 0.1479], ["O", "2i", 0.1605, 0.9583, 0.6317], ["O", "2i", 0.3336, 0.3553, 0.3721], ["O", "2i", 0.4088, 0.0708, 0.8898], ["O", "2i", 0.4286, 0.5086, 0.8564], ["O", "2i", 0.4938, 0.7606, 0.3717]], "relaxed_in": "r²SCAN+U (U = 1 eV on Cr)", "starting_structure": "a calculated one from the Materials Project"}, "values": {"refractive_index_at_long_wavelengths": 2.11, "electronic_permittivity": 4.47, "refractive_index_at_589_nm": 2.2, "refractive_index_at_589_nm_by_polarisation": {"at 16° from c": 2.15, "at 38° from b": 2.18, "at 44° from a": 2.27}, "birefringence_at_long_wavelengths": 0.101, "birefringence_at_589_nm": 0.117, "abbe_number": 14, "onset_of_direct_absorption_at_1_per_μm_eV": 2.84, "onset_above_band_gap_eV": 0.03, "onset_of_direct_absorption_at_10_per_μm_eV": 3.42, "direct_absorption_at_589_nm_per_μm": 0, "efficiency_of_an_ideal_solar_cell_0.5_μm_thick_by_direct_absorption_percent": 6.0}, "ground_state": {"method": "r²SCAN+U", "program": "dft", "energy_above_hull_meV_per_atom": 122, "magnetic_order": "antiferromagnetic"}, "notes_on_the_results": {"notes": ["Every transition is moved up by 1.13 eV, which makes the least direct gap 2.84 eV, as in HSE06. The band gap in HSE06 is 2.81 eV, and without phonons nothing is absorbed between the two.", "The transition across r²SCAN+U's least direct gap, at a point near k = (0.42, 0.17, −0.19), is weak: its Kane energy 2|p|²/m is 0.04 eV, as a mean over polarisations. No transition at that point up to 3.0 eV higher has a mean Kane energy of 1 eV.", "The polarisations' onsets lie close together: their spread, from where one reaches 1 per μm to where all do, is 0.04 eV.", "Up to 10 eV, the mean ε₂, smoothed by 0.1 eV, has peaks of 0.53 at 2.9 eV, 1.5 at 3.5 eV, 1.9 at 4.1 eV and 5.2 at 6.7 eV.", "Sunlight (AM1.5G) offers 3.0 mA/cm² above the band gap of 2.81 eV, of which a film 500 nm thick on a mirror, with no reflection at its front, absorbs 2.6. With only the radiative loss of a perfect absorber with that gap, a film's efficiency would be 6.0%.", "The remaining notes are on the crystal's structure and ground state.", "The lowest calculated mixture of competing phases rests on the fitted energy of Cr, with which that metal's compounds are usually off by 0.1 eV for each of its atoms, and seldom by over 0.3. Alloys and other metal-rich compounds of Cr are left out in r²SCAN+U, and one of them might lower the mixture."]}, "run_times": {"this_property": ["HSE06 single point with band energies (26 atoms, 24 k-points, bands at 8 k-points, spin-polarised): 1.8 min on 16 vCPUs (AMD EPYC).", "r²SCAN+U single point with independent-particle optics (26 atoms, 120 k-points, 60-point k-mesh for the optics, 231 bands, k·p interpolation between the k-points, spin-polarised): 2.7 min on 16 vCPUs (AMD EPYC).", "r²SCAN+U single point with independent-particle optics (26 atoms, 120 k-points, 1 k-point for the optics, 87 empty bands, spin-polarised): 3.1 min on 16 vCPUs (AMD EPYC).", "Together these used 2.0 vCPU-hours."]}}